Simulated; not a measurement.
{"material": "amorphous Si₀.₈Al₀.₂O₁.₃₈N₀.₃₅ on monolayer MoS₂", "family": "amorphous insulators on monolayer channels", "design": {"channel": "MoS2", "host": "Si", "guest": "Al", "share": 0.2, "nitrogen": 0.2}, "what": "band alignment of amorphous Si₀.₈Al₀.₂O₁.₃₈N₀.₃₅ and monolayer MoS₂, as the mean of 4 stacks", "method": "A stack is periodic, with one perfect trigonal prismatic sheet of 12 formula units between the two faces of a film of the insulator. The film was melted and quenched alone by the learned potential PET-MAD, with every mass set to 25 u, and four hydrogens on each face, which extra anions balance (two H₂O in an oxide). Restraints kept it within 21 Å, the anions apart, and each hydrogen on an anion near its face. That potential, with D3's dispersion, laid the sheet on the film and set the stack's height. Then r²SCAN+rVV10 relaxed its atoms for up to about eight steps at Γ, and r²SCAN at one other k-point lined up the sheet and the film's middle by the potentials at their atoms. The insulator's edges are medians over 6 cells of the glass alone, which PET-MAD quenched and r²SCAN relaxed. They are from PBE0 with 1/ε∞ of exact exchange, in one snapshot of PET-MAD's zero-point and 300 K vibrations. The sheet is cut from the 2H crystal, as r²SCAN+rVV10 relaxes that. Its edges are the free sheet's in HSE06, each moved as spin–orbit coupling moves r²SCAN's. The code is our DFT code, but for the crystal, the spin–orbit shifts and the glass's ε∞, which are VASP's. VASP is version 6.6.1, in our patched build r9 for the channel, and its unpatched build for the permittivity. Stacks and cells of the glass are tested by their structures, with limits of our own, and those that fail are left out of the means. A stack fails if its film flew apart in the melt, if its film is polarised, if it holds a molecule of N₂, or if it partly crystallised. A cell of the glass fails for either of the last two reasons, and also counts as partly crystallised if neighbouring cations' bond-order vectors q₆ overlap by over 0.5 on average. One with a bond between two anions is also run in r²SCAN on 2×2×2 k-points, and fails unless it has a gap of at least 0.5 eV there. Any that fail several tests are counted under only one. The method's own check against measurements was made without these tests. A film counts as polarised if its ions' formal charges, such as −2 for O, add up to a dipole of over 15 e Å, or if its potential varies by over 1 eV with depth. That potential is r²SCAN's at the atoms, less the bulk glass's, averaged over each of six layers 3 Å deep, and without the part that the two surfaces share in the median of this design's films. In 1 of the 6 cells of the glass that count, the conduction edge passes over a different number of empty levels in the snapshot than at rest, so its shift with the vibrations is partly a change of level. The optical permittivity is from r²SCAN in VASP.", "check_against_measurements": {"summary": "This method failed its check, against 20 barriers for holes by photoemission on MoS₂ and WS₂ of one or more layers. A change of insulator was 1.31 eV off (root mean square), where 0.5 was allowed and predicting no change gives 1.28. The values were 1.0 eV off, and the worst, one each of TiO₂ and ZnO, 2.5 eV. Three changes of channel on silica were 0.95 eV off, against 0.57. Six conduction edges by internal photoemission were from 0.4 eV too low to 1.4 eV too high. These figures are from before hydrogen was tethered to the anions in the melt. The channel's gap, which the barrier for electrons subtracts, is unchecked, as are the density, the permittivity and the bonds.", "properties": {}}, "caveats": ["A stack has a gap if r²SCAN gives it over 0.3 eV at its one k-point. The others are averaged in, and the mean is unsound if they are the majority.", "By our own rule, a cell is partly crystallised if its cations' strongest Bragg peak is over half a perfect crystal's. Glassy ones have 0.15 to 0.4 of it, and some lie between.", "The hybrid's gaps of these glasses can miss those of real films by about 2 eV either way. Silica's is 9.9 eV against a measured 8.9 (Afanas'ev and Stesmans, 2000).", "The quick quench leaves defects in some films, such as molecules of water, or silicon with under four anions."], "caution": "Some of these results are doubtful; see the notes after them.", "against_photoemission": "This very pair wasn't compared. In the check's SiO₂ on monolayer MoS₂, the insulator's conduction edge over the channel's valence edge is 1.41 eV above one group's measured value. In the check's SiO₂ on multilayer MoS₂, the insulator's conduction edge over the channel's valence edge is 0.97 eV above one group's measured value. Nitrogen moves the valence edge, and this design may miss by another amount.", "percent_of_stacks_with_a_gap": 100.0, "channel_gap_ev": 2.088, "values": {"electron_barrier_ev": 2.221, "hole_barrier_ev": 3.17, "insulator_gap_ev": 7.48, "density_g_cm3": 2.407, "optical_permittivity": 2.462}, "standard_errors_of_sampling": {"electron_barrier_ev": 0.176, "hole_barrier_ev": 0.124, "insulator_gap_ev": 0.189, "density_g_cm3": 0.044, "optical_permittivity": 0.029}, "standard_deviation_between_stacks_ev": 0.206, "with_the_glass_edges_from": {"r2scan": {"electron_barrier_ev": 1.229, "hole_barrier_ev": 0.989}, "hse06": {"electron_barrier_ev": 1.474, "hole_barrier_ev": 1.713}, "dielectric_dependent_pbe0_at_rest": {"electron_barrier_ev": 2.346, "hole_barrier_ev": 3.072}}, "tests_of_the_structures": {"stacks": {"calculated": 16, "passed": 4, "polarised": 11, "holding_nitrogen_gas": 1}, "cells_of_the_glass": {"calculated": 6, "passed": 6}}, "estimate_for_four_sheets": {"how": "No such stack was calculated. Four free sheets' edges are placed by the potentials at their outermost sheet's atoms, in the monolayer's line-up. They are from a 6×6 k-mesh, which can widen the gap by about 0.1 eV.", "electron_barrier_ev": 2.229, "hole_barrier_ev": 3.71, "channel_gap_ev": 1.541}, "definitions": "The barrier for holes is the channel's valence edge less the insulator's, and that for electrons is the insulator's conduction edge less the channel's. By our own rule, the glass's valence edge passes over one filled level for every 20 anions, which in oxides usually puts it 0.2 to 0.7 eV under the highest, and with nitrogen can put it further. Its conduction edge passes over up to as many empty levels that are spread over fewer than ten atoms.", "notes_on_the_results": {"caveats": ["The barriers rest on the dipoles of the film's faces, which the potential and the assumed amount of hydrogen set, and the standard errors leave that out. The potential feels no long-range field, and nothing keeps a film unpolarised. So a stack's barriers are for the film's middle, between faces whose own can differ by up to 1 eV in the stacks that count. An insulator that is grown on a sheet may meet it quite differently, and its screening of the sheet's gap isn't included."]}, "run_times": ["r²SCAN and HSE06 on the channel in our DFT code, 2 runs (3 to 12 atoms): 8 to 30 s each on 16 vCPUs (AMD EPYC, Intel Xeon).", "melt, quench and vibrations of the glass with PET-MAD, 6 runs (120 atoms): 2,501 to 3,074 s each on 4 vCPUs (AMD EPYC).", "r²SCAN relaxation of the glass in our DFT code, 6 runs (120 atoms): 108 to 483 s each on 16 vCPUs (AMD EPYC, Intel Xeon).", "levels of the glass in our DFT code, once with HSE06 and twice with dielectric-dependent PBE0, 6 runs (120 atoms): 172 to 740 s each on 16 vCPUs (AMD EPYC, Intel Xeon).", "melt and quench of the film with PET-MAD, 16 runs (148 atoms): 1,527 to 3,148 s each on 4 vCPUs (AMD EPYC, Intel Xeon).", "relaxation of the sheet on the film with PET-MAD and D3, 16 runs (184 atoms): 386 to 922 s each on 4 vCPUs (AMD EPYC, Intel Xeon).", "r²SCAN+rVV10 relaxation of the stack in our DFT code, 16 runs (184 atoms): 56 to 193 s each on 16 vCPUs (AMD EPYC, Intel Xeon)."]}